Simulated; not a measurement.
{"formula": "NbC", "space_group": "Fm-3m", "property": "lattice thermal conductivity", "of": {"temperature_K": 600}, "method": {"name": "the phonons' Boltzmann equation with three-phonon, four-phonon and isotope scattering but none by electrons, and wave-like tunnelling between branches, on forces from r²SCAN", "program": "The DFT code, phono3py 4.13 and FourPhonon 1.3, with our own scripts for the force constants", "known_error": "In our test on six metals, against the lattice's part in published calculations that have the electrons' scattering, three came within 15% and three were about 2 to 4 times too high, and four carbides and nitrides that we checked for their high values were 4 to 9 times too high."}, "notes": ["The conductivity is a mean over directions, for the perfect lattice as it is at 0 K, whether or not that survives to this temperature.", "The force constants were fitted to the forces in 72 randomly displaced supercells, without the long-range forces of Born charges, which need a gap.", "In r²SCAN the crystal has no gap, or one of under 0.1 eV. Heat that electrons carry, which is most of a good metal's, is left out, and so is their scattering of phonons. In our test, InAs, InSb and black phosphorus, whose calculated gaps are under 0.1 eV, came within 13% of their measured conductivities. Cu, TiC and θ-TaN came within 15% of the lattice's part in published calculations that have that scattering, but W was 4 times as high. Al was about 2 to 3.5 times as high as published even without it.", "The strongest bonds set the cubic forces' share, which says little of a loosely held atom.", "The carriers' medians are weighted by the heat that each mode carries, and that of the free path needn't be the product of the other two. These medians follow whichever modes still carry the heat, so more scattering can raise them.", "Branches are counted from the lowest at each wavevector.", "The phonons' mesh has 9,261 wavevectors, and a listed mode's share of the heat is that of all its equivalent wavevectors together. The modes nearest Γ also stand for the longer waves that the mesh misses, so their shares, and those of the lowest frequencies, depend on the mesh. The four-phonon rates are sampled at random, so the lifetime and share of a mode that is scattered mostly that way can be far off.", "The grains' walls are taken to scatter every phonon.", "The heat capacity and the diffusivity too are the vibrations' alone.", "The supercells' electrons are smeared by 0.2 eV, which weakens any anomaly that comes from the Fermi surface.", "Wavevectors q are in the reciprocal axes of the conventional cell."], "caution": "Some of these results are doubtful; see the notes after them.", "structure": {"cell": {"a": 4.482}, "sites": [["Nb", "4a", 0, 0, 0], ["C", "4b", 0.5, 0.5, 0.5]], "relaxed_in": "r²SCAN", "starting_structure": "a measured one from the Crystallography Open Database"}, "values": {"conductivity_W_per_m_K": 63, "isotopically_pure_conductivity_W_per_m_K": 63, "conductivity_in_100_nm_grains_W_per_m_K": 35, "lattice_thermal_diffusivity_mm2_per_s": 18, "isochoric_heat_capacity_MJ_per_m3_K": 3.39, "heat_carriers": {"median_free_path_nm": 68, "median_speed_km_per_s": 3.2, "median_lifetime_ps": 21, "percent_of_heat_capacity_that_carries_half_the_heat": 4.3}, "frequency_below_which_heat_is_carried_cm-1": {"50%": 157, "90%": 209}, "percent_of_heat_by_frequency_cm-1": {"0 to 50": 3, "50 to 75": 1, "75 to 100": 3, "100 to 125": 14, "125 to 150": 24, "150 to 175": 24, "175 to 200": 17, "200 to 225": 9, "225 to 250": 1, "over 250": 5}, "percent_of_heat_by_branch": {"1": 25, "2": 42, "3": 29, "4": 2, "5": 1, "6": 1}, "modes_that_carry_the_most_heat": [{"branch": 3, "at": "q = (1/7, 1/7, 1/21)", "equivalent_wavevectors": 24, "frequency_cm-1": 124, "speed_km_per_s": 7.5, "lifetime_ps": 59, "percent_of_heat": 3.1}, {"branch": 3, "at": "q = (4/21, 2/21, 0)", "equivalent_wavevectors": 24, "frequency_cm-1": 127, "speed_km_per_s": 6.9, "lifetime_ps": 44, "percent_of_heat": 2.0}, {"branch": 3, "at": "q = (4/21, 2/21, 2/21)", "equivalent_wavevectors": 24, "frequency_cm-1": 138, "speed_km_per_s": 7.0, "lifetime_ps": 41, "percent_of_heat": 1.8}, {"branch": 3, "at": "q = (5/21, 1/7, 1/21)", "equivalent_wavevectors": 48, "frequency_cm-1": 161, "speed_km_per_s": 6.0, "lifetime_ps": 27, "percent_of_heat": 1.8}, {"branch": 2, "at": "q = (3/7, 1/7, 1/21)", "equivalent_wavevectors": 48, "frequency_cm-1": 146, "speed_km_per_s": 3.4, "lifetime_ps": 68, "percent_of_heat": 1.3}, {"branch": 3, "at": "q = (1/21, 1/21, 1/21)", "equivalent_wavevectors": 8, "frequency_cm-1": 49, "speed_km_per_s": 8.1, "lifetime_ps": 43, "percent_of_heat": 1.3}, {"branch": 1, "at": "q = (2/7, 4/21, 0)", "equivalent_wavevectors": 24, "frequency_cm-1": 116, "speed_km_per_s": 4.0, "lifetime_ps": 82, "percent_of_heat": 1.2}, {"branch": 2, "at": "q = (1/3, 5/21, 1/21)", "equivalent_wavevectors": 48, "frequency_cm-1": 137, "speed_km_per_s": 3.7, "lifetime_ps": 52, "percent_of_heat": 1.2}], "heat_capacity_weighted_anharmonic_linewidth_percent_of_frequency": 0.53, "cubic_forces_at_classical_thermal_displacements_percent_of_harmonic": 18, "four_phonon_percent_of_heat_carrying_phonons_scattering": 69, "tunnelling_percent_of_conductivity": 0}, "ground_state": {"method": "r²SCAN", "program": "dft", "energy_above_hull_meV_per_atom": 5, "magnetic_order": "none"}, "notes_on_the_results": {"notes": ["Its phonons live so long that scattering by electrons, which is left out, may well dominate. So the conductivity may be several times too high, and fall too fast with temperature.", "The conductivity would be 9% lower in the relaxation-time approximation.", "No value is given without four-phonon scattering, since it came out over three times as high or unphysical, as can happen where a mode has almost no three-phonon decay on the mesh.", "A separate calculation of its harmonic spectrum, by frozen waves, found no imaginary mode at its own wavevectors."]}, "run_times": {"this_property": ["Drawing of randomly displaced supercells: 1 s on 4 vCPUs (AMD EPYC).", "r²SCAN single point, 72 runs: from 4 s (18 atoms, 90 k-points) to 97 s (32 atoms, 72 k-points) on 16 vCPUs, summing to 18 min.", "r²SCAN single point, 4 runs: from 9 s (16 atoms, 96 k-points) to 26 s (18 atoms, 72 k-points) on 4 vCPUs, summing to 57 s.", "phono3py and FourPhonon, phonon Boltzmann transport with three-phonon scattering and randomly sampled four-phonon processes, after a fit of force constants to given forces (2 atoms, 9,261 three-phonon q-points): 2.2 min on 16 vCPUs (AMD EPYC).", "Together these used 5.5 vCPU-hours."]}}